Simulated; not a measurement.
{"formula": "CoSn3", "space_group": "Cmce", "property": "Raman spectrum", "method": {"name": "harmonic modes at Γ, from force constants by displacements in r²SCAN", "program": "The DFT code, with our own scripts for the modes and their symmetries", "known_error": "In our tests on 8 metals, half of 23 measured Raman lines were met within 2.1%, but three were 13 to 15% off."}, "notes": ["The lines' areas aren't calculated.", "Scattering by magnons is left out.", "The k-points can move a metal's low modes far: in our tests a denser mesh raised one by half in one metal, and made a large imaginary one real in another.", "The values leave out spin–orbit coupling.", "The remaining notes are on the crystal's structure and ground state.", "r²SCAN puts the magnetic metals Cr, Fe and Co too low in energy beside many of their compounds, so one that has been made can seem unstable, most of all where that element is among its competing phases. r²SCAN puts grey tin, the reference for Sn, about 0.1 eV per atom too far below white tin, the metal (against the real difference in Mehl et al., arXiv:2010.07168). So a metal's formation energy can be about 0.1 eV too high for each Sn atom, as our fit to measured intermetallics also finds, with a wide scatter. That changes its energy above the hull only where elemental Sn is a competing phase.", "r²SCAN can give a metal moments that are too large, or that the real one lacks, and can choose the wrong order."], "caution": "Some of these results are doubtful; see the notes after them.", "values": {"lines_allowed_by_symmetry": 24, "strongest_line_cm-1": null, "strongest_line_percent_of_area": null, "strongest_line_efficiency_1e-9_per_cm_per_sr": null, "total_efficiency_1e-9_per_cm_per_sr": null, "lines": [{"frequency_cm-1": 30, "symmetry": "Ag", "kinetic_energy_and_motion": "Sn 100%"}, {"frequency_cm-1": 41, "symmetry": "B1g", "kinetic_energy_and_motion": "Sn 98%"}, {"frequency_cm-1": 42, "symmetry": "B2g", "kinetic_energy_and_motion": "Sn 98%"}, {"frequency_cm-1": 67, "symmetry": "B1g", "kinetic_energy_and_motion": "Sn 99%"}, {"frequency_cm-1": 84, "symmetry": "Ag", "kinetic_energy_and_motion": "Sn 100%"}, {"frequency_cm-1": 85, "symmetry": "B3g", "kinetic_energy_and_motion": "Sn 100%"}, {"frequency_cm-1": 99, "symmetry": "B2g", "kinetic_energy_and_motion": "Sn 89%"}, {"frequency_cm-1": 103, "symmetry": "B3g", "kinetic_energy_and_motion": "Sn 99%"}, {"frequency_cm-1": 103, "symmetry": "B1g", "kinetic_energy_and_motion": "Sn 81%, Co 19%"}, {"frequency_cm-1": 104, "symmetry": "Ag", "kinetic_energy_and_motion": "Sn 100%"}, {"frequency_cm-1": 110, "symmetry": "B3g", "kinetic_energy_and_motion": "Sn 76%, Co 24%"}, {"frequency_cm-1": 115, "symmetry": "B2g", "kinetic_energy_and_motion": "Sn 85%, Co 15%"}, {"frequency_cm-1": 132, "symmetry": "B1g", "kinetic_energy_and_motion": "Sn 82%, Co 18%"}, {"frequency_cm-1": 138, "symmetry": "Ag", "kinetic_energy_and_motion": "Sn 86%"}, {"frequency_cm-1": 143, "symmetry": "B2g", "kinetic_energy_and_motion": "Sn 66%, Co 34%"}, {"frequency_cm-1": 147, "symmetry": "B3g", "kinetic_energy_and_motion": "Sn 100%"}, {"frequency_cm-1": 164, "symmetry": "B1g", "kinetic_energy_and_motion": "Co 84%, Sn 16%"}, {"frequency_cm-1": 166, "symmetry": "Ag", "kinetic_energy_and_motion": "Sn 100%"}, {"frequency_cm-1": 168, "symmetry": "B2g", "kinetic_energy_and_motion": "Co 72%, Sn 28%"}, {"frequency_cm-1": 183, "symmetry": "B1g", "kinetic_energy_and_motion": "Co 77%, Sn 23%"}, {"frequency_cm-1": 185, "symmetry": "B2g", "kinetic_energy_and_motion": "Co 65%, Sn 35%"}, {"frequency_cm-1": 196, "symmetry": "B3g", "kinetic_energy_and_motion": "Sn 99%"}, {"frequency_cm-1": 199, "symmetry": "Ag", "kinetic_energy_and_motion": "Co 86%"}, {"frequency_cm-1": 206, "symmetry": "B3g", "kinetic_energy_and_motion": "Co 74%, Sn 26%"}], "optical_modes_by_where_symmetry_allows_them": {"Raman": "6Ag + 6B1g + 6B2g + 6B3g", "infrared": "6B1u + 6B2u + 4B3u", "neither Raman nor infrared": "5Au"}}, "structure": {"cell": {"a": 17.213, "b": 6.259, "c": 6.277}, "sites": [["Co", "8d", 0.0789, 0, 0], ["Sn", "8f", 0, 0.162, 0.3386], ["Sn", "16g", 0.1652, 0.2036, 0.7046]], "relaxed_in": "r²SCAN", "starting_structure": "a calculated one from the Materials Project"}, "ground_state": {"method": "r²SCAN", "program": "dft", "energy_above_hull_meV_per_atom": 92, "magnetic_order": "antiferromagnetic"}, "notes_on_the_results": {"notes": ["In r²SCAN the crystal has no gap, so any laser would be in resonance.", "The lowest frequency is too near zero to tell whether the crystal would distort, since for such a vibration a real one under 20 cm⁻¹ can't be told from an imaginary one.", "An imaginary mode, B3u at 11i cm⁻¹, isn't Raman-active, and so isn't among the lines.", "Its harmonic spectrum, by frozen waves, has a mode of 13i cm⁻¹ at Γ, so the crystal may distort at 0 K, and all of this is for the undistorted structure. r²SCAN can invent an imaginary mode in a magnetic metal: in our test it gave a stable ferromagnet (hcp Co) a large one, in two programs."]}, "run_times": {"this_property": ["r²SCAN finite-difference Γ-point phonons with their ground state (32 atoms, 128 k-points, spin-polarised): 9.8 h on 16 vCPUs (AMD EPYC)."]}}